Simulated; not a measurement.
{"formula": "DyZnPO", "space_group": "R-3m", "property": "dielectric response", "method": {"name": "r²SCAN perturbation theory, at 0 K", "program": "our DFT code", "known_error": "In our tests against measurements, in r²SCAN, electronic permittivities of main-group and closed-shell compounds were typically 4% too high (65 crystals), and static ones under 20 were 4% off (85, mostly measured at room temperature); in oxides with 4f in the core, three electronic ones were within 7% and four static ones under 30 were 1 to 22% off."}, "notes": ["The indices and the reflectance, at normal incidence, hold well below the gap and above the vibrations, and the polarisability is by Clausius and Mossotti's relation. A single permittivity is a mean over directions, and the single index and the reflectance follow from the mean electronic permittivity. The principal indices are listed lowest first, and the birefringence is their spread.", "Tensors have x along a and y in the plane of a and b, and a Born tensor is that of the atom at its site's listed position, with a row for each direction of the field.", "The listed frequencies are harmonic, at Γ and transverse, with each degenerate set given once. Stability away from Γ wasn't calculated.", "The remaining notes are on the crystal's structure and ground state.", "Dy is calculated as trivalent, with its 4f electrons held in the core, so their moment and levels are left out. Its PAW file is pslibrary's, regenerated with an added f projector that was set by agreement with VASP.", "The gap in r²SCAN is typically 20 to 30% too narrow, by our tests."], "caution": "The crystal's structure or ground state is in some doubt; see the notes after the results.", "structure": {"cell": {"a": 3.869, "c": 30.236}, "sites": [["Dy", "6c", 0, 0, 0.1203], ["Zn", "6c", 0, 0, 0.3037], ["P", "6c", 0, 0, 0.3879], ["O", "6c", 0, 0, 0.1945]], "relaxed_in": "r²SCAN", "starting_structure": "a calculated one from the Materials Project"}, "values": {"static_permittivity": 17.5, "electronic_permittivity": 7.68, "ionic_permittivity": 9.77, "refractive_index": 2.77, "principal_refractive_indices": [2.674, 2.819, 2.819], "birefringence": 0.144, "reflectance_below_the_gap": 0.221, "electronic_polarisability_Å3_per_formula_unit": 10.8, "static_permittivity_tensor": [[16.1, 0, 0], [0, 16.1, 0], [0, 0, 20.2]], "electronic_permittivity_tensor": [[7.94, 0, 0], [0, 7.94, 0], [0, 0, 7.15]], "born_charges_e": [{"site": "Dy", "mean": 4.27, "tensor": [[3.75, 0, 0], [0, 3.75, 0], [0, 0, 5.3]]}, {"site": "Zn", "mean": 1.62, "tensor": [[1.82, 0, 0], [0, 1.82, 0], [0, 0, 1.23]]}, {"site": "P", "mean": -2.75, "tensor": [[-2.86, 0, 0], [0, -2.86, 0], [0, 0, -2.52]]}, {"site": "O", "mean": -3.14, "tensor": [[-2.71, 0, 0], [0, -2.71, 0], [0, 0, -4.01]]}], "infrared_active_frequencies_cm-1": [88, 136, 230, 295, 336, 470], "permittivity_that_each_adds": [0.96, 0.38, 3.17, 3.07, 1.39, 0.8], "other_optical_frequencies_cm-1": [81, 111, 136, 182, 307, 325, 407, 472], "highest_polar_longitudinal_frequency_cm-1": 568}, "ground_state": {"method": "r²SCAN", "program": "our DFT code", "energy_above_hull_meV_per_atom": 0, "magnetic_order_without_4f_moments": "none"}, "notes_on_the_results": {"notes": ["Of the 9.77 that the ions add to the mean permittivity, 3.17 comes from the vibration at 230 cm⁻¹ (kinetic energy 67% P and 21% Zn), 3.07 from that at 295 cm⁻¹ (68% P and 25% Zn) and 1.39 from that at 336 cm⁻¹ (87% O). The lowest vibration that adds 0.1 or more is at 88 cm⁻¹ (51% Zn, 33% Dy and 14% P), and adds 0.96. The polar vibrations' mean frequency, weighted by what each adds and taken over inverse squares, is 196 cm⁻¹.", "The lowest optical vibration's kinetic energy is 41% Dy, 41% Zn and 17% P, and the highest one's 100% O.", "The structure's symmetry forbids piezoelectricity.", "The remaining notes are on the crystal's structure and ground state.", "Learned potentials relaxed some other structures of this formula and put them higher, and DFT didn't calculate them, so one may still be lower."]}, "run_times": {"this_property": ["Our DFT code, r²SCAN DFPT Γ-point phonons, permittivity and Born charges with their ground state (8 atoms, 121 k-points, 864-point k-mesh for the field's response in a reduced basis, 2,560-point k-mesh for the sum of the electric susceptibility): 7.1 min on 16 vCPUs (Intel Xeon)."]}}